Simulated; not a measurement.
{"formula": "C32H32ClN4O4Ru2", "space_group": "I-4", "property": "effective masses", "method": {"name": "r²SCAN+rVV10 without spin–orbit coupling or phonons, as the bare bands' conductivity masses, averaged over each edge's carriers at 300 K", "program": "The DFT code and BoltzTraP2 26.3.1"}, "notes": ["A carrier's mass is the harmonic mean over directions.", "The distance to the next band is the least at one k-point, among the states within 0.1 eV of the edge.", "The masses are averaged over magnetic domains.", "The moments are held in their order, which a real crystal may have lost at 300 K. Another order, even of nearly the same energy, can halve or double a heavy mass.", "Values are capped at 50 mₑ. A heavier mass is only rough, and the interpolation's noise can make it far too light.", "The remaining notes are on the crystal's structure and ground state.", "Without a U, the gap in r²SCAN+rVV10 of a compound with moments on an open d shell can be several times too narrow.", "r²SCAN+rVV10 can choose the wrong magnetic order, or give one to a crystal that really has none."], "caution": "Some of these results are doubtful; see the notes after them.", "structure": {"cell": {"a": 13.975, "c": 7.362}, "sites": [["N", "8g", 0.0564, 0.1345, 0.3543], ["H", "8g", -0.0084, 0.7656, 0.9775], ["H", "8g", -0.0061, 0.5882, -0.0578], ["H", "8g", 0.0026, 0.3505, 0.5526], ["H", "8g", 0.0769, 0.1718, 0.243], ["H", "8g", 0.1223, 0.7541, 0.5969], ["H", "8g", 0.1402, 0.8531, 1.0309], ["H", "8g", 0.1487, 0.697, 0.3889], ["H", "8g", 0.1474, 0.3103, 0.9032], ["Ru", "4e", 0, 0, 0.3448], ["C", "8g", 0.0585, 0.7264, 0.9827], ["C", "8g", 0.06, 0.6277, -0.0391], ["C", "8g", 0.0779, 0.1749, 0.5092], ["C", "8g", 0.0796, 0.353, 0.5364], ["C", "8g", 0.1301, 0.2678, 0.5141], ["C", "8g", 0.1433, 0.7765, 1.0075], ["C", "8g", 0.1773, 0.7141, 0.5239], ["C", "8g", 0.2299, 0.2684, 0.4928], ["O", "8g", 0.0568, 0.1345, 0.6606], ["Cl", "2a", 0, 0, 0]], "relaxed_in": "r²SCAN+rVV10", "starting_structure": "a measured one from the Crystallography Open Database"}, "values": {"electron_mass_mₑ": "over 50", "electron_masses_by_direction_mₑ": {"in the ab plane": "over 50", "along c": "over 50"}, "electron_density_of_states_mass_mₑ": 13, "effective_density_of_conduction_states_at_300_K_per_cm3": 1.2e+21, "distance_to_the_next_conduction_band_of_its_spin_eV": 0.13, "hole_mass_mₑ": "over 50", "hole_masses_by_direction_mₑ": {"in the ab plane": "over 50", "along c": "over 50"}, "hole_density_of_states_mass_mₑ": 13, "effective_density_of_valence_states_at_300_K_per_cm3": 1.2e+21, "distance_to_the_next_valence_band_of_its_spin_eV": 0.32}, "ground_state": {"method": "r²SCAN+rVV10", "program": "dft", "energy_above_hull_meV_per_atom": 165, "magnetic_order": "antiferromagnetic"}, "notes_on_the_results": {"notes": ["Electrons: 1000 mₑ in the ab plane and 1900 along c, with a harmonic mean of 1200. Their density-of-states mass, with all bands and valleys, is 13.2 mₑ. At the edge's own wavevector, the next band of its spin lies 0.14 eV higher. Among the states within 0.1 eV of the edge, that vertical distance falls to about 0.13 eV.", "Holes: 1400 mₑ in the ab plane and 5000 along c, with a harmonic mean of 1900. Their density-of-states mass, with all bands and valleys, is 13.3 mₑ. At the edge's own wavevector, the next band of its spin lies 0.36 eV lower. Among the states within 0.1 eV of the edge, that vertical distance falls to about 0.32 eV.", "The gap of these bands, 1.31 eV, is well under HSE06's, 2.30, so their edges may be other states than the real ones, or have other shapes.", "The magnetic cell is twice as large as the crystal's primitive cell. That folds the bands, so the next band can be the same one, brought from another wavevector.", "The remaining notes are on the crystal's structure and ground state.", "The ground state leaves out spin–orbit coupling, which is strong on Ru, and can change or remove the moments, and with them the order and any gap."], "on_the_method": {"known_error": "We have no test on magnets or on bands as narrow as its electrons' and holes', whose masses depend strongly on the functional, and whose real carriers often hop as small polarons."}}, "run_times": {"this_property": ["r²SCAN+rVV10 single point with band energies, 6 runs (150 atoms, 48 k-points, spin-polarised): from 3.9 min (bands at 23 k-points) to 16 min (bands at 160 k-points) on 16 vCPUs (AMD EPYC), summing to 70 min.", "BoltzTraP2, band interpolation and Boltzmann transport (150 atoms, 14 bands, 23 irreducible k-points): 4 s on 4 vCPUs (AMD EPYC).", "Together these used 19 vCPU-hours."]}}